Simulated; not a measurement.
{"formula": "RbCuCl2F", "space_group": "I4/mcm", "property": "magnetic ground state among collinear orders", "method": {"name": "r²SCAN+U (U = 3 eV on Cu)", "program": "dft", "known_error": "It can choose the wrong order, or give one to a crystal that really has none, and on three antiferromagnets of divalent Cu in our tests, r²SCAN with a U made the strongest coupling 1.3 to 1.9 times the measured one. Its competing phases and elements may have used any of our builds. Put on one zero, their energies agreed within 0.13 meV per atom in nine of ten, but about one magnetic run in fifty ended in another state."}, "notes": ["The moments are spins alone, and a site's is that within a sphere whose radius is about 0.4 of its atom's shortest bond.", "In our tests on five chlorides and bromides, the gap in r²SCAN with a U was up to 1.5 eV too narrow. We have tested no fluoride, whose gap may be several eV too narrow."], "caution": "Some of these results are doubtful; see the notes after them.", "values": {"magnetic_order": "antiferromagnetic", "kind_of_order_is_decided_in_this_method": true, "net_moment_μB_per_formula_unit": 0.0, "site_moments_μB": {"Cu": [0.68, -0.68], "Cl": [0.05, -0.05]}, "list_of_orders": [{"order": "the ground state's order (spins opposed in all of the Cu–Cu pairs at 3.90 Å and none at 5.27 Å)", "energy_meV_per_magnetic_atom": -79}, {"order": "spins opposed in all of the Cu–Cu pairs at 3.90 Å and half at 5.27 Å", "energy_meV_per_magnetic_atom": -76}, {"order": "spins opposed in all of the Cu–Cu pairs at 3.90 Å and all at 5.27 Å", "energy_meV_per_magnetic_atom": -73}, {"order": "spins opposed in half of the Cu–Cu pairs at 3.90 Å and half at 5.27 Å", "energy_meV_per_magnetic_atom": -40}, {"order": "parallel spins", "energy_meV_per_magnetic_atom": 0}]}, "structure": {"cell": {"a": 7.476, "c": 7.777}, "sites": [["Rb", "4a", 0, 0, 0.25], ["Cu", "4d", 0, 0.5, 0], ["Cl", "8h", 0.2131, 0.7131, 0], ["F", "4b", 0, 0.5, 0.25]], "relaxed_in": "r²SCAN+U (U = 3 eV on Cu)", "starting_structure": "a calculated one, made by putting other elements into a structure from the Materials Project or the Crystallography Open Database and relaxing it with the learned potential PET-OMat"}, "ground_state": {"method": "r²SCAN+U", "program": "dft", "energy_above_hull_meV_per_atom": 34}, "notes_on_the_results": {"notes": ["By their coarse meshes of k-points, the list's energies can be several meV off.", "Spins are opposed in all of the Cu–Cu pairs at 3.89 Å and in none at 5.29 Å. The spins form alternating (001) layers, 3.9 Å apart. The pairs that F bridges at over 140° are Cu–F–Cu at 3.89 Å (180°), all opposed.", "This is the lowest state found from eight collinear starts. The list's distances and energies, per Cu, are from rougher runs with fewer k-points, on the structure relaxed from parallel spins. With the two compared states relaxed and with the full k-points, this state lies 80 meV per Cu below parallel spins. The list leaves out further states, from +0.2 up.", "The electrons with a U may settle in several states, and this is the lowest that a search found in this cell."]}}